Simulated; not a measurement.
{"formula": "CdZnO2", "space_group": "Pc", "property": "band gap", "method": {"name": "HSE06, without phonons or spin–orbit coupling, but for the values that name the coupling", "program": "dft", "known_error": "In our tests on 31 oxides and halides of Zn, Cd, Ga, In, Ge, Sn or Sb, HSE06's gap was nearly always narrower than the measured one, by 0.55 eV on average."}, "notes": ["Coordinates of k are in the reciprocal axes of the conventional cell."], "caution": "The crystal's structure or ground state is in some doubt; see the notes after the results.", "structure": {"cell": {"a": 5.334, "b": 3.115, "c": 6.065, "beta": 90.96}, "sites": [["Cd", "2a", 0, 0.0011, 0], ["Zn", "2a", 0.4895, 0.3373, 0.2784], ["O", "2a", 0.1266, 0.4772, 0.2512], ["O", "2a", 0.5916, 0.1712, 0.9714]], "relaxed_in": "r²SCAN", "starting_structure": "a calculated one from the Alexandria database"}, "values": {"band_gap_eV": 1.38, "gap_type": "indirect, but nearly direct", "valence_top_at": "zone-boundary point k = (0.5, 0.5, 0)", "conduction_bottom_at": "Γ", "least_direct_gap_eV": 1.39, "least_direct_gap_at": "Γ", "band_gap_with_spin_orbit_eV": 1.38}, "ground_state": {"method": "r²SCAN", "program": "dft", "energy_above_hull_meV_per_atom": 102, "band_gap_eV": 0.47, "magnetic_order": "none"}, "notes_on_the_results": {"notes": ["Spin–orbit coupling doesn't change the gap in r²SCAN on this structure, and so is taken not to change HSE06's.", "The remaining notes are on the crystal's structure and ground state.", "Another structure of this formula, one from Alexandria in space group Pna2_1, lies 61 meV per atom below the crystal."]}, "run_times": {"this_property": ["HSE06 single point with band energies (8 atoms, 180 k-points, bands at 4 k-points): 23 s on 16 vCPUs (AMD EPYC).", "r²SCAN+SOC single point with band energies (8 atoms, 144 k-points, with a search for the band edges over many further k-points): 18 s on 16 vCPUs (AMD EPYC).", "Together these used 11 vCPU-minutes.", "Of these, the runs added for a study of the band edges with spin–orbit coupling (methods run: r²SCAN+SOC) used 4.8 vCPU-minutes.", "A calculation may also rest on runs that weren't added for it."]}}